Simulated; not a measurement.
{"film": "amorphous In–Ga–Zn oxide (In:Ga:Zn = 2:1:1)", "defect": "one added H", "series": "Added H atoms in amorphous In–Ga–Zn oxide (In:Ga:Zn = 2:1:1), from site to site", "method": "Plane-wave PAW DFT in our DFT code, at the one k-point (¼, ¼, ¼) and at the film's own fixed lattice. r²SCAN found the structures, with the middle of a smooth cutoff at 330 eV in the searches and then at 540 eV. HSE06, DD-PBE0 and HISS are single points at those structures, at 510 eV. DD-PBE0 has 1/ε∞ = 0.267 of exact exchange, by the film's calculated ε∞, and HISS is a double range-separated hybrid. An even number of electrons was relaxed without spin, and then tested for a lower magnetic state in r²SCAN, but in the hybrids only at saddles with a narrow gap. \"HSE06, relaxed\" is no single point, but has each structure converged again in HSE06. At each charge DFT relaxed starting structures about the site, and for a full shell that stayed there a learned potential proposed more. The lowest form at the site was taken, which needn't be the lowest in the cell. Where hops were searched, it then settled, step by step, into any lower minimum that it reaches with its electrons kept, either over less than 0.2 eV or, if that minimum is no hop away, by a way no higher than its lowest hop. Values are for the settled form unless they say otherwise. H was searched throughout one sphere, of radius 3.5 Å about an O, so its forms lie at different places. At +1 it's a hydroxyl. At −1 it was searched as H⁻ on metal, and separately as a hydroxyl beside two electrons that metals trap within 4.2 Å of the H, and a level takes the lower of those in each method unless it says otherwise. That second search mostly began by drawing two metals together as the O between them made way. It had no learned potential, hops or settling, so how fast its form arises is unknown, and charge 0 wasn't started from it. A hop moves an O or H by over 1.5 Å to another site, or changes what an H is bonded to. It keeps any trapped electrons at every minimum and saddle on its way, and in r²SCAN has a barrier back of at least 0.15 eV. Its barrier is r²SCAN's highest saddle over the start, with no zero-point energy or correction for images. Where it has several, those within 0.1 eV of that one were tested too, and some lower ones, as where its prefactor is large. Its rate adds the waiting time over any of them that lengthens the wait by a quarter or more in some method. An untested one may still be the slowest. A rate is along that one way, and counts no time in any minimum but the start. A hop's end may fall further. A single hop may be undone, so these aren't the activation energies of diffusion. Climbing-image nudged elastic bands (NEBs) ran towards the likeliest neighbouring minima. A saddle was sought at each hump, and any that converged was relaxed down both sides, until saddles, or NEBs with no hump, joined the two ends, or a few rounds had run. The lowest hops found are given, with each sort of end in turn. Rates are from harmonic transition-state theory with quantum modes and no thermal expansion, times Skodje and Truhlar's tunnelling factor for a parabolic barrier. A prefactor is one saddle's rate divided by exp(−barrier/kT), so it includes the zero-point energy, which the barrier leaves out. Every method's rate has r²SCAN's prefactor, in which any other mode within 15 cm⁻¹ of zero counts as 15. The modes are the whole cell's, at the lower cutoff. Structures and charges are r²SCAN's. In, Ga and Zn count as bonded to O within 2.65, 2.35 and 2.5 Å, and to H within 2.45, 2.2 and 2.25. A bond to O is broken or made if it passes that by 0.15 Å on both sides. Coordinates are in Å from the O, the vacant site, the H or the middle of two H.", "film's_making": "The film is modelled by 8 cubic, periodic and stoichiometric cells of 171 atoms, with no surface and no hydrogen of their own. A learned potential cooled each from a melt, at 10 K/ps from 1,900 to 700 K, at no pressure. r²SCAN relaxed the cells to zero pressure, though a cube keeps a shear stress of about 1 GPa, and aged them: it put a vacancy (neutral, and +2) or a proton at each O, or a hydride beside each metal atom, relaxed, undid that and relaxed again, and kept any form that was over 0.04 eV lower with no O–O or metal–metal bond. A wider search can still find lower ones. A sputtered or ALD film isn't made so, and its structure may differ.", "known_errors": "At 34 sites r²SCAN's search was repeated with twice the effort and another seed. Of their 50 lowest barriers, 37 stayed within 0.05 eV. The rest moved by a median of 24%, and three several-fold, mostly as the defect began in another form. At the full cutoff and with opposite finite differences, 12 hops' r²SCAN prefactors moved by 0.08 of a decade (root mean square; 20%), but the harmonic approximation itself wasn't tested. Converged again in cells eight times as large, in r²SCAN at the lower cutoff, 61 barriers moved by 0.10 eV (root mean square; 12% of their mean), and most where the defect rearranges the film widely. Nine more had saddles whose filled level lay over r²SCAN's conduction edge or within 0.3 eV of it, and at least four of those ionised. Even with their electrons kept at the defect, the nine fell by 25% on average (17% in HSE06 at those structures), and two by over 75%. At the same structures, 31 r²SCAN barriers differed in VASP by 0.05 eV (root mean square; 6%). Against the RPA at the same structures, 36 barriers of defects with H were on average 12% lower in r²SCAN, and 7 to 8% in HSE06 and DD-PBE0, while HISS's scattered by 12%. For 24 of bare vacancies, the root mean square difference was 5% in HSE06 and DD-PBE0, 10% in r²SCAN and 14% in HISS. ", "lab_check": "We found no measurement of single hops in a film, or of H⁻'s, so only H⁺'s long-range diffusion was tested. For H⁺ in crystalline In₂O₃, HSE06's diffusivity at 450 °C was 6 times the measured one, within our bar of 30 times, but its activation energy was 44% (0.21 eV) too high, which misses our bar of 25%. In amorphous InGaZnO₄, HSE06's diffusivity (a geometric mean of eight cells) was off from four measured ones by a factor of 12 (from the logarithms' root mean square), within the bar of 30, being about 12 times too low at 100 °C and 19 times too high at 400. Its activation energy was 54% (0.44 eV) over the slope through those four, which misses the bar of 25%, and the other methods' were 46 to 68% over. The search was widened after the first comparison, in which HSE06 had a factor of 14 and 61%. The four are from one study, by way of a later paper's figure, of films rich in H whose ratio we took to be 1:1:1, and don't lie on one line: deuterium's slope up to 200 °C is 0.89 eV, and H's from 300 °C is 1.29. In crystalline ZnO, where we set no bar as measured slopes disagree, HSE06's diffusivity at 300 °C was about 85 times two measured ones, which traps may lower. Models of films' anneals and transistors' drift that were built on like calculations have missed their tests against measurements.", "cell": {"atoms": "In36 Ga18 Zn18 O99", "side_Å": 13.01, "film's_density_g/cm³": 6.1}, "site": "cell 2, site 107, an O that was chosen at random, apart from its cell's others", "charges": [{"charge": "+1", "start": {"hydrogen_is": "a hydroxyl", "hydrogen": [{"nearest_O_Å": 0.967, "next_O_Å": 2.44, "between_those_O_Å": 2.88, "nearest_O's_metals": "Zn at 2.01 Å (4 O), In at 2.22 Å (6 O), In at 2.37 Å (7 O)", "Bader_charge_e": 0.56}]}, "search": "21 relaxations at neighbouring places, 20 NEBs and 31 saddles", "hops": [{"hop": "the proton moves to another O", "saddles_on_the_way": 1, "H_moves_Å": [3.25], "film's_change": {"furthest_move": "In by 0.63 Å", "move_over_0.5_Å": "1 In", "bonds_broken": "2 In–O and 1 Zn–O", "bonds_made": "1 In–O"}, "saddle": {"its_unstable_mode_moves_most": "H", "hydrogen": [{"nearest_O_Å": 1.153, "next_O_Å": 1.27, "between_those_O_Å": 2.41, "nearest_O's_metals": "Zn at 1.97 Å (4 O), In at 2.15 Å (5 O), In at 2.39 Å (7 O)", "Bader_charge_e": 0.59}], "atoms_within_3.5_Å_of_the_moving_H_xyz": "H 0.00 0.00 0.00; O 0.61 -0.98 0.02; O -0.46 1.18 -0.16; Zn 0.40 -0.58 1.94; In 1.01 0.49 -1.82; In -2.40 0.26 -0.72; Ga 1.02 2.26 0.80; O -1.08 -0.45 -2.40; O 2.27 1.58 -0.46; O 0.89 1.29 2.38; O -1.37 -1.43 2.18; In 2.09 -2.37 -0.68; O -2.98 0.74 1.26; O 2.49 -0.94 -2.15; O -0.17 2.00 -2.79; O -2.87 -1.78 -0.70", "imaginary_wavenumber_cm⁻¹": 640}, "end": {"hydrogen_is": "a hydroxyl", "hydrogen": [{"nearest_O_Å": 0.977, "next_O_Å": 1.8, "between_those_O_Å": 2.7, "nearest_O's_metals": "Ga at 2.06 Å (5 O), In at 2.31 Å (7 O), In at 2.37 Å (6 O)", "Bader_charge_e": 0.6}]}, "end_over_the_start_eV": {"r²SCAN": -0.03, "HSE06": 0.05, "DD-PBE0": 0.05, "HISS": 0.09, "HSE06, relaxed": -0.03}, "barrier_eV": {"r²SCAN": 0.63, "HSE06": 0.61, "DD-PBE0": 0.62, "HISS": 0.62, "HSE06, relaxed": 0.62}, "barrier's_range_across_methods": {"eV": 0.01, "percent_of_their_mean": 2}, "zero-point_change_eV": -0.11, "rates": {"100 °C": {"prefactor_THz": 480.0, "log10_of_the_rate_per_second": {"r²SCAN": 6.2, "HSE06": 6.4, "DD-PBE0": 6.3, "HISS": 6.3, "HSE06, relaxed": 6.4}, "range_in_decades": 0.2, "H's_rate_over_D's": 3.8}, "250 °C": {"prefactor_THz": 170.0, "log10_of_the_rate_per_second": {"r²SCAN": 8.2, "HSE06": 8.3, "DD-PBE0": 8.2, "HISS": 8.2, "HSE06, relaxed": 8.3}, "range_in_decades": 0.1, "H's_rate_over_D's": 2.7}, "400 °C": {"prefactor_THz": 98.0, "log10_of_the_rate_per_second": {"r²SCAN": 9.3, "HSE06": 9.4, "DD-PBE0": 9.3, "HISS": 9.3, "HSE06, relaxed": 9.4}, "range_in_decades": 0.1, "H's_rate_over_D's": 2.2}}}, {"hop": "the proton moves to another O", "saddles_on_the_way": 2, "H_moves_Å": [1.64], "film's_change": {"furthest_move": "Zn by 0.98 Å", "move_over_0.5_Å": "1 Zn", "bonds_broken": "1 Zn–O"}, "saddle": {"its_unstable_mode_moves_most": "H", "hydrogen": [{"nearest_O_Å": 1.236, "next_O_Å": 1.25, "between_those_O_Å": 2.48, "nearest_O's_metals": "Zn at 1.95 Å (4 O), In at 2.19 Å (6 O), In at 2.32 Å (6 O)", "Bader_charge_e": 0.62}], "atoms_within_3.5_Å_of_the_moving_H_xyz": "H 0.00 0.00 0.00; O 0.99 0.15 -0.72; O -0.94 -0.20 0.79; Zn 2.05 0.85 0.76; In -2.16 -1.76 0.03; Ga -2.00 1.00 1.75; In -1.94 1.51 -1.63; O -0.13 2.73 -1.13; O 1.96 -0.24 2.33; O -2.55 -0.52 -1.75; In 2.46 -1.20 -1.64; O -0.94 -2.78 -1.29; In 1.25 1.67 -2.45; O -2.57 2.04 0.30; O 1.52 2.59 1.44; In 1.89 -2.26 1.69; O -0.65 0.77 -3.27; O 1.84 -2.87 -0.40", "imaginary_wavenumber_cm⁻¹": 1063}, "end": {"hydrogen_is": "a hydroxyl", "hydrogen": [{"nearest_O_Å": 0.985, "next_O_Å": 1.91, "between_those_O_Å": 2.88, "nearest_O's_metals": "Ga at 1.89 Å (4 O), In at 2.16 Å (5 O)", "Bader_charge_e": 0.6}]}, "end_over_the_start_eV": {"r²SCAN": 0.4, "HSE06": 0.4, "DD-PBE0": 0.4, "HISS": 0.44, "HSE06, relaxed": 0.4}, "barrier_eV": {"r²SCAN": 0.68, "HSE06": 0.74, "DD-PBE0": 0.76, "HISS": 0.91, "HSE06, relaxed": 0.74}, "barrier's_range_across_methods": {"eV": 0.22, "percent_of_their_mean": 29}, "zero-point_change_eV": -0.14, "other_saddles_that_slow_it": [{"over_r²SCAN's_highest_eV": {"r²SCAN": -0.14, "HSE06": -0.18, "DD-PBE0": -0.2, "HISS": -0.3}, "imaginary_wavenumber_cm⁻¹": 52, "zero-point_change_eV": 0.0, "prefactor_THz": {"100 °C": 1.3, "250 °C": 1.1, "400 °C": 1.0}}], "rates": {"100 °C": {"prefactor_THz": 690.0, "log10_of_the_rate_per_second": {"r²SCAN": 4.7, "HSE06": 4.5, "DD-PBE0": 4.3, "HISS": 2.6, "HSE06, relaxed": 4.4}, "range_in_decades": 2.1, "H's_rate_over_D's": 1.5}, "250 °C": {"prefactor_THz": 180.0, "log10_of_the_rate_per_second": {"r²SCAN": 6.7, "HSE06": 6.6, "DD-PBE0": 6.5, "HISS": 5.4, "HSE06, relaxed": 6.6}, "range_in_decades": 1.3, "H's_rate_over_D's": 1.3}, "400 °C": {"prefactor_THz": 88.0, "log10_of_the_rate_per_second": {"r²SCAN": 7.9, "HSE06": 7.8, "DD-PBE0": 7.7, "HISS": 7.0, "HSE06, relaxed": 7.8}, "range_in_decades": 0.9, "H's_rate_over_D's": 1.3}}, "notes": ["Its rates, and H's over D's (in r²SCAN), count the other saddle given too, while the barrier and the prefactor beside them are those of r²SCAN's highest alone. A height over it is from single points at both saddles, as the search left them, with spin tested only at a narrow gap. Relaxed HSE06 takes HSE06's."]}, {"hop": "the proton moves to another O", "saddles_on_the_way": 2, "H_moves_Å": [3.47], "film's_change": {"furthest_move": "O by 0.26 Å"}, "saddle": {"its_unstable_mode_moves_most": "H", "hydrogen": [{"nearest_O_Å": 1.147, "next_O_Å": 1.33, "between_those_O_Å": 2.42, "nearest_O's_metals": "Zn at 1.96 Å (4 O), In at 2.17 Å (6 O), In at 2.34 Å (6 O)", "Bader_charge_e": 0.59}], "atoms_within_3.5_Å_of_the_moving_H_xyz": "H 0.00 0.00 0.00; O 1.12 -0.21 -0.11; O -1.25 0.15 -0.43; In -0.22 -1.33 -1.66; Zn 1.23 1.73 -0.37; Zn -2.16 0.87 1.12; O -1.06 -0.11 2.57; O 0.01 0.36 -2.81; In -1.06 -2.09 1.84; O -0.99 -2.82 -0.19; In -1.54 1.61 -2.11; O 1.41 2.29 1.51; O -0.19 2.94 -1.09; In 2.65 -1.74 0.07; O 1.04 -2.88 1.30", "imaginary_wavenumber_cm⁻¹": 840}, "end": {"hydrogen_is": "a hydroxyl", "hydrogen": [{"nearest_O_Å": 0.978, "next_O_Å": 2.15, "between_those_O_Å": 3.1, "nearest_O's_metals": "Zn at 2.01 Å (4 O), In at 2.26 Å (6 O), In at 2.28 Å (6 O)", "Bader_charge_e": 0.58}]}, "end_over_the_start_eV": {"r²SCAN": 0.18, "HSE06": 0.22, "DD-PBE0": 0.23, "HISS": 0.31, "HSE06, relaxed": 0.22}, "barrier_eV": {"r²SCAN": 0.75, "HSE06": 0.79, "DD-PBE0": 0.81, "HISS": 0.91, "HSE06, relaxed": 0.79}, "barrier's_range_across_methods": {"eV": 0.16, "percent_of_their_mean": 20}, "zero-point_change_eV": -0.14, "rates": {"100 °C": {"prefactor_THz": 2600.0, "log10_of_the_rate_per_second": {"r²SCAN": 5.3, "HSE06": 4.7, "DD-PBE0": 4.5, "HISS": 3.1, "HSE06, relaxed": 4.8}, "range_in_decades": 2.2, "H's_rate_over_D's": 4.2}, "250 °C": {"prefactor_THz": 740.0, "log10_of_the_rate_per_second": {"r²SCAN": 7.7, "HSE06": 7.3, "DD-PBE0": 7.1, "HISS": 6.1, "HSE06, relaxed": 7.3}, "range_in_decades": 1.6, "H's_rate_over_D's": 2.8}, "400 °C": {"prefactor_THz": 390.0, "log10_of_the_rate_per_second": {"r²SCAN": 9.0, "HSE06": 8.7, "DD-PBE0": 8.5, "HISS": 7.8, "HSE06, relaxed": 8.7}, "range_in_decades": 1.2, "H's_rate_over_D's": 2.3}}}]}, {"charge": "−1", "start": {"hydrogen_is": "H on metal", "hydrogen": [{"nearest_O_Å": 2.67, "its_metals": "Zn at 1.64 Å (3 O), In at 1.83 Å (5 O)", "Bader_charge_e": -0.43}]}, "search": "22 relaxations at neighbouring places, 14 NEBs and 21 saddles", "ionising": "It can give electrons to the conduction band, as it becomes a hydroxyl. In r²SCAN the lowest such way found has its top 1.78 eV over the start. That is only an upper bound, and has no rate, since the band lies well over its true edge at this k-point.", "hops": [{"hop": "from H on metal to a hydroxyl", "saddles_on_the_way": 1, "H_moves_Å": [2.18], "film's_change": {"furthest_move": "Zn by 0.33 Å"}, "saddle": {"its_unstable_mode_moves_most": "H", "hydrogen": [{"nearest_O_Å": 1.526, "its_metals": "Zn at 1.81 Å (3 O), In at 2.44 Å (5 O)", "Bader_charge_e": 0.03}], "atoms_within_3.5_Å_of_the_moving_H_xyz": "H 0.00 0.00 0.00; O 1.20 0.15 -0.93; Zn -0.41 1.25 1.24; O 1.44 0.73 1.78; In -1.78 -1.19 1.17; O 0.03 2.68 -0.01; Ga 0.50 0.29 -2.64; In 1.99 2.19 -0.31; O -1.85 -2.23 -0.80; O -1.33 0.05 -2.70; In 1.44 -1.33 2.33; O -0.13 -2.55 1.74; Zn 3.10 -0.68 -0.53", "imaginary_wavenumber_cm⁻¹": 1322}, "end": {"hydrogen_is": "a hydroxyl", "hydrogen": [{"nearest_O_Å": 0.972, "next_O_Å": 2.28, "between_those_O_Å": 2.79, "nearest_O's_metals": "Ga at 1.88 Å (4 O), Zn at 2.23 Å (4 O), In at 2.35 Å (6 O)", "Bader_charge_e": 0.57}], "trapped_electrons": {"of_the_highest_filled_level": "Zn with 3 O has 19% (and gains 0.44 e), In with 5 O has 19% (and gains 0.64 e)", "closest_of_those_metals": "Zn–In at 2.69 Å, against 3.66 in the perfect film"}}, "end_over_the_start_eV": {"r²SCAN": -0.02, "HSE06": -0.01, "DD-PBE0": 0.02, "HISS": 0.28, "HSE06, relaxed": -0.01}, "barrier_eV": {"r²SCAN": 1.29, "HSE06": 1.43, "DD-PBE0": 1.47, "HISS": 1.76, "HSE06, relaxed": 1.41}, "barrier's_range_across_methods": {"eV": 0.47, "percent_of_their_mean": 32}, "zero-point_change_eV": -0.11, "rates": {"100 °C": {"prefactor_THz": 1200.0, "log10_of_the_rate_per_second": {"r²SCAN": -2.3, "HSE06": -4.2, "DD-PBE0": -4.8, "HISS": -8.7, "HSE06, relaxed": -4.0}, "range_in_decades": 6.4, "H's_rate_over_D's": 4.8}, "250 °C": {"prefactor_THz": 290.0, "log10_of_the_rate_per_second": {"r²SCAN": 2.0, "HSE06": 0.7, "DD-PBE0": 0.3, "HISS": -2.5, "HSE06, relaxed": 0.9}, "range_in_decades": 4.6, "H's_rate_over_D's": 2.4}, "400 °C": {"prefactor_THz": 170.0, "log10_of_the_rate_per_second": {"r²SCAN": 4.6, "HSE06": 3.5, "DD-PBE0": 3.2, "HISS": 1.0, "HSE06, relaxed": 3.7}, "range_in_decades": 3.5, "H's_rate_over_D's": 1.9}}, "notes": ["At the end, in r²SCAN, the highest filled level lies over the conduction edge or within 0.3 eV of it, so in a larger cell the band may take its electrons."]}, {"hop": "H moves among the metals", "saddles_on_the_way": 2, "H_moves_Å": [2.96], "film's_change": {"furthest_move": "O by 1.89 Å", "move_over_0.5_Å": "6 O and 1 Zn", "bonds_broken": "3 In–O and 1 Zn–O", "bonds_made": "3 In–O and 1 Zn–O"}, "saddle": {"its_unstable_mode_moves_most": "H", "hydrogen": [{"nearest_O_Å": 2.401, "its_metals": "In at 1.94 Å (6 O)", "Bader_charge_e": -0.42}], "atoms_within_3.5_Å_of_the_moving_H_xyz": "H 0.00 0.00 0.00; In -1.48 -0.25 1.24; O 0.11 1.18 2.09; O -1.82 -1.36 -0.80; O -0.05 -1.76 2.05; Zn 2.67 0.12 -0.38; O 1.91 1.57 -1.25; In 1.41 -0.38 2.58; Zn -0.49 -2.63 -1.48; Ga 0.69 1.47 -2.61; O -1.12 1.12 -2.70; Zn 0.16 2.95 1.40; In -3.00 0.14 -1.68", "imaginary_wavenumber_cm⁻¹": 287}, "end": {"hydrogen_is": "H on metal", "hydrogen": [{"nearest_O_Å": 2.528, "its_metals": "Zn at 1.67 Å (3 O), In at 1.93 Å (5 O)", "Bader_charge_e": -0.45}]}, "end_over_the_start_eV": {"r²SCAN": 0.05, "HSE06": 0.05, "DD-PBE0": 0.05, "HISS": 0.07, "HSE06, relaxed": 0.06}, "barrier_eV": {"r²SCAN": 1.55, "HSE06": 1.58, "DD-PBE0": 1.59, "HISS": 1.68, "HSE06, relaxed": 1.59}, "barrier's_range_across_methods": {"eV": 0.13, "percent_of_their_mean": 8}, "zero-point_change_eV": -0.08, "rates": {"100 °C": {"prefactor_THz": 330.0, "log10_of_the_rate_per_second": {"r²SCAN": -6.5, "HSE06": -6.9, "DD-PBE0": -7.0, "HISS": -8.2, "HSE06, relaxed": -7.0}, "range_in_decades": 1.8, "H's_rate_over_D's": 1.9}, "250 °C": {"prefactor_THz": 210.0, "log10_of_the_rate_per_second": {"r²SCAN": -0.6, "HSE06": -0.9, "DD-PBE0": -1.0, "HISS": -1.9, "HSE06, relaxed": -1.0}, "range_in_decades": 1.3, "H's_rate_over_D's": 1.6}, "400 °C": {"prefactor_THz": 170.0, "log10_of_the_rate_per_second": {"r²SCAN": 2.6, "HSE06": 2.4, "DD-PBE0": 2.3, "HISS": 1.6, "HSE06, relaxed": 2.3}, "range_in_decades": 1.0, "H's_rate_over_D's": 1.5}}}]}], "note_on_the_runs": "A run of rough relaxations has up to four, with the time of all and the steps of the longest.", "run_times": ["rough r²SCAN relaxations of a search, in our DFT code, 12 runs (172 atoms): 82 to 545 s each on 8 vCPUs (AMD EPYC).", "rough r²SCAN bands, with their saddles and descents, in our DFT code, 34 runs (172 atoms): 156 to 3,261 s each on 8 vCPUs (AMD EPYC).", "r²SCAN saddle search and single point, in our DFT code, 6 runs (172 atoms): 296 to 571 s each on 8 vCPUs (AMD EPYC).", "single points in HSE06, DD-PBE0, HISS, with the search for lower states, in our DFT code, 10 runs (172 atoms): 40 to 57 s each on one H200.", "HSE06 saddle search and single point, in our DFT code, 5 runs (172 atoms): 29 to 41 s each on one H200.", "r²SCAN relaxation and single point, in our DFT code, 5 runs (172 atoms): 234 to 456 s each on 8 vCPUs (AMD EPYC, Intel Xeon).", "HSE06 relaxation and single point, in our DFT code, 5 runs (172 atoms): 22 to 32 s each on one H200.", "the whole cell's rough r²SCAN force constants, by finite differences, in our DFT code, 7 runs (172 atoms): 163 to 206 s each on one H200.", "the whole cell's rough r²SCAN force constants, by finite differences, in our DFT code, 2 runs (172 atoms): 199 to 203 s each on one H100.", "single points in r²SCAN, HSE06, DD-PBE0, HISS, with the search for lower states, in our DFT code, 4 runs (172 atoms): 45 to 51 s each on one H100."]}